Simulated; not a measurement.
{"formula": "AgCuAl2O4", "space_group": "P-6m2", "property": "piezoelectric response", "method": {"name": "r²SCAN, from the Berry phases and stresses of strained cells, the Born charges and the vibrations at Γ, at 0 K", "program": "dft", "known_error": "In our tests of r²SCAN on three crystals like wurtzite, d₃₃ was 2 to 20% from the measured one, and a soft crystal's coefficients, or those whose electrons' and atoms' parts largely cancel, can be much further off."}, "notes": ["The coefficients are the independent ones of one domain, in Voigt's notation, with x along a and y in the plane of a and b. e is for a held strain, and d for a free crystal.", "The remaining notes are on the crystal's structure and ground state.", "r²SCAN binds monovalent Cu in oxides too weakly against divalent Cu and the metal, by about 0.1 eV for each Cu atom in our test against measurement. So it makes Cu₂O unstable against CuO and Cu, though the real one is stable.", "r²SCAN puts Cu's and Ag's filled d levels too high, so such a compound's gap is typically 0.8 to 1.5 eV too narrow, and can close."], "caution": "Some of these results are doubtful; see the notes after them.", "values": {"largest_longitudinal_e_C_per_m2": 0.02, "largest_longitudinal_d_pC_per_N": 0.1, "largest_shear_d_pC_per_N": 0.1, "size_of_hydrostatic_d_pC_per_N": 0.0, "largest_longitudinal_g_mV_m_per_N": 0.7, "largest_thickness_coupling_k2_percent": 0.0, "largest_shear_thickness_coupling_k2_percent": 0.0, "largest_clamped_film_e31f_C_per_m2": 0.02, "largest_harvesting_figure_GPa": 0.0, "e_C_per_m2": {"e22": 0.02}, "d_pC_per_N": {"d22": 0.1}, "elastic_constants_GPa": {"C11": 319, "C12": 86.7, "C13": 78.0, "C33": 549, "C44": 24.0}}, "structure": {"cell": {"a": 2.864, "c": 11.775}, "sites": [["Ag", "1a", 0, 0, 0], ["Cu", "1d", "1/3", "2/3", 0.5], ["Al", "2i", "2/3", "1/3", 0.2606], ["O", "2g", 0, 0, 0.1794], ["O", "2h", "1/3", "2/3", 0.3421]], "relaxed_in": "r²SCAN", "starting_structure": "a calculated one from the Open Quantum Materials Database"}, "ground_state": {"method": "r²SCAN", "program": "dft", "energy_above_hull_meV_per_atom": 26, "magnetic_order": "none"}, "notes_on_the_results": {"notes": ["The longitudinal e is largest in size along the lattice's [1 −1 0], at +0.02 C/m². Of that, −0.01 comes from the electrons with the atoms held, and +0.03 from the atoms' shifts.", "A plate's most nearly longitudinal thickness vibration has a coupling k² of under 0.1%, however the plate is cut. A shear thickness vibration's k² is under 0.1% in any cut.", "In a film that its substrate holds in the plane, the transverse coefficient e₃₁,f, which is the charge on its faces for a stretch in the plane, is up to 0.02 C/m² in size, with the film's normal along the lattice's [1 −1 0]. The harvesting figure e₃₁,f²/ε is under 0.1 GPa.", "In size, the largest longitudinal d is 0.1 pC/N, along the lattice's [1 −1 0]. The largest voltage coefficient g of a plate with electrodes on its faces, which is d over the free crystal's permittivity, both along its normal, is 0.7 mV m/N, along the lattice's [1 −1 0]. The largest shear coefficient of any cut is 0.1 pC/N in size, with the field along a, and the shear in a plane that contains the field. The crystal isn't polar, so an equal pressure on all sides gives no polarisation.", "No total e here reaches 0.1 C/m², and two programs' values can differ by 0.02 C/m², so e and the figures that follow from it are rough."]}, "run_times": {"this_property": ["r²SCAN DFPT Γ-point phonons, permittivity and Born charges with their ground state (8 atoms, 300 k-points, 400-point k-mesh for the field's response in a reduced basis): 1.9 min on 16 vCPUs (Intel Xeon).", "r²SCAN single point with Berry-phase polarisation, 5 runs (8 atoms, 243 k-points): 14 to 41 s each on 4 vCPUs, summing to 2.1 min.", "Together these used 40 vCPU-minutes."]}}